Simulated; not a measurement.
{"formula": "NaLi2AgS2", "space_group": "Ibam", "property": "Bader charges", "method": {"name": "r²SCAN, with Bader's analysis of the density", "program": "our DFT code", "known_error": "In our tests on over 100 crystals, our DFT code's and VASP's mean charges of an element differed by 0.01 e in the median, and by about 0.3 e at most, in perchlorates, where our DFT code's match a calculation with all the electrons."}, "notes": ["A Bader charge is not an oxidation state: in a salt it's usually smaller, and in an alloy it also counts how the atoms share the space.", "Our own script averages the atoms' charges, and gives any maximum of the density on a bond between two like atoms of a non-metal or metalloid to those atoms.", "The remaining notes are on the crystal's structure and ground state.", "r²SCAN puts Cu's and Ag's filled d levels too high, so such a compound's gap is typically 0.6 to 1.1 eV too narrow, and can close."], "values": {"mean_charges_e": {"Na": 0.84, "Li": 0.89, "Ag": 0.2, "S": -1.41}, "mean_basin_volumes_Å3": {"Na": 9.4, "Li": 3.7, "Ag": 25.8, "S": 35.5}}, "structure": {"cell": {"a": 5.924, "b": 12.146, "c": 6.311}, "sites": [["Na", "4a", 0, 0, 0.25], ["Li", "8g", 0, 0.2611, 0.25], ["Ag", "4d", 0.5, 0, 0], ["S", "8j", 0.2373, 0.1484, 0]], "relaxed_in": "r²SCAN", "starting_structure": "a calculated one, made by putting other elements into a structure from the Materials Project or the Crystallography Open Database and relaxing it with the learned potential PET-OMat"}, "ground_state": {"method": "r²SCAN", "program": "our DFT code", "energy_above_hull_meV_per_atom": 10, "magnetic_order": "none"}, "run_times": {"this_property": ["Our DFT code, r²SCAN single point with Bader charges (12 atoms, 200 k-points): 23 s on 4 vCPUs (Intel Xeon)."]}}